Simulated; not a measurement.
{"formula": "AgInS2", "space_group": "Pna2_1", "property": "Seebeck coefficient against doping and temperature", "of": {"carriers": "holes"}, "method": {"name": "Boltzmann equation at a constant relaxation time, on r²SCAN's bands with spin–orbit coupling", "program": "The DFT code and BoltzTraP2 26.3.1", "known_error": "In our tests on 18 doped crystals with gaps under 1 eV in r²SCAN, it missed 76 measured coefficients by 24 μV/K in the median, and nine in ten by under 100. Our checks add no k-points between the lines that a note describes, so a value can occasionally be off by several times what they show, above all where many bands cross near an edge, as in a supercell."}, "notes": ["Each mass is that of one parabolic band with as many holes and the same conductivity or Seebeck coefficient. Those are of the holes alone, and count the undoped crystal's own among them.", "The values without an axis are for grains of all orientations side by side.", "While one sign of carrier conducts, the coefficient depends on how the relaxation time changes with energy, and not on its length. The second set of values has scattering in proportion to the density of states, which in doped crystals missed measurements by more, nearly always falling short, and sometimes had the wrong sign.", "Doping only moves the Fermi level in the static crystal's bands, which is crude at 10²¹ per cm³. Phonon drag and polarons are left out, and whether the crystal can be so doped or so heated isn't calculated.", "The remaining notes are on the crystal's structure and ground state.", "r²SCAN puts Cu's and Ag's filled d levels too high, so such a compound's gap is typically 0.6 to 1.1 eV too narrow, and can close."], "caution": "Some of these results are doubtful; see the notes after them.", "structure": {"cell": {"a": 7.049, "b": 8.297, "c": 6.744}, "sites": [["Ag", "4a", 0.0883, 0.124, 0], ["In", "4a", 0.0771, 0.6258, -0.0046], ["S", "4a", 0.0719, 0.6217, 0.3637], ["S", "4a", 0.0892, 0.1285, 0.3786]], "relaxed_in": "r²SCAN", "starting_structure": "a measured one from the Crystallography Open Database"}, "values": {"net_doping_per_cm3": [1e+18, 1e+19, 1e+20, 1e+21], "seebeck_coefficient_microvolt_per_K": {"300 K": [534, 340, 179, 78], "600 K": [677, 480, 290, 129], "900 K": [522, 542, 349, 167]}, "seebeck_coefficient_with_scattering_by_density_of_states_microvolt_per_K": {"300 K": [440, 246, 86, 33], "600 K": [563, 371, 186, 59], "900 K": [-545, 341, 253, 91]}, "seebeck_coefficient_by_axis_microvolt_per_K": {"a": {"300 K": [502, 308, 147, 67], "600 K": [644, 447, 261, 118], "900 K": [534, 520, 329, 157]}, "b": {"300 K": [577, 382, 208, 78], "600 K": [694, 497, 303, 125], "900 K": [495, 544, 350, 161]}, "c": {"300 K": [580, 386, 214, 88], "600 K": [710, 513, 319, 144], "900 K": [530, 565, 370, 182]}}, "conductivity_over_relaxation_time_1e18_per_ohm_m_s": {"300 K": [0.023, 0.22, 1.9, 16], "600 K": [0.017, 0.17, 1.6, 14], "900 K": [0.016, 0.14, 1.3, 12]}, "conductivity_over_relaxation_time_by_axis_1e18_per_ohm_m_s": {"a": {"300 K": [0.04, 0.38, 2.9, 16], "600 K": [0.022, 0.22, 2.0, 14], "900 K": [0.018, 0.16, 1.5, 12]}, "b": {"300 K": [0.014, 0.14, 1.4, 14], "600 K": [0.013, 0.13, 1.3, 12], "900 K": [0.013, 0.11, 1.1, 9.6]}, "c": {"300 K": [0.015, 0.15, 1.5, 17], "600 K": [0.015, 0.15, 1.5, 15], "900 K": [0.017, 0.14, 1.4, 13]}}, "undoped_seebeck_coefficient_microvolt_per_K": {"600 K": -660, "900 K": -450}, "undoped_seebeck_coefficient_with_scattering_by_density_of_states_microvolt_per_K": {"600 K": -785, "900 K": -508}, "undoped_seebeck_coefficient_by_axis_microvolt_per_K": {"a": {"600 K": -604, "900 K": -430}, "b": {"600 K": -689, "900 K": -466}, "c": {"600 K": -687, "900 K": -456}}, "undoped_conductivity_over_relaxation_time_1e18_per_ohm_m_s": {"600 K": 0.00048, "900 K": 0.021}, "undoped_conductivity_over_relaxation_time_by_axis_1e18_per_ohm_m_s": {"a": {"600 K": 0.00049, "900 K": 0.021}, "b": {"600 K": 0.00045, "900 K": 0.019}, "c": {"600 K": 0.00051, "900 K": 0.022}}, "undoped_carriers_of_each_sign_per_cm3": {"600 K": 2600000000000000.0, "900 K": 1.3e+17}, "fermi_level_below_the_valence_band_top_eV": {"300 K": [-0.09, -0.03, 0.04, 0.17], "600 K": [-0.26, -0.14, -0.02, 0.14], "900 K": [-0.46, -0.29, -0.1, 0.1]}, "conductivity_mass_in_electron_masses": {"300 K": [1.2, 1.3, 1.5, 1.8], "600 K": [1.7, 1.7, 1.7, 2.0], "900 K": [2.1, 2.1, 2.1, 2.4]}, "seebeck_mass_in_electron_masses": {"300 K": [1.4, 1.4, 1.7, 2.7], "600 K": [2.1, 2.1, 2.2, 2.5], "900 K": [2.3, 2.3, 2.3, 2.4]}, "highest_power_factor_over_relaxation_time_1e10_W_per_m_K2_s": {"300 K": 9.9, "600 K": 23, "900 K": 32}, "doping_at_that_power_factor_per_cm3": {"300 K": 7e+20, "600 K": 8e+20, "900 K": 1e+21}, "seebeck_coefficient_at_that_power_factor_microvolt_per_K": {"300 K": 93, "600 K": 147, "900 K": 170}, "with_a_coefficient_of_at_least_100_microvolt_per_K": {"highest_power_factor_over_relaxation_time_1e10_W_per_m_K2_s": {"300 K": 9.9}, "doping_at_that_power_factor_per_cm3": {"300 K": 6e+20}, "seebeck_coefficient_at_that_power_factor_microvolt_per_K": {"300 K": 102}}, "gap_of_these_bands_eV": 0.95}, "ground_state": {"method": "r²SCAN", "program": "dft", "energy_above_hull_meV_per_atom": 0, "magnetic_order": "none"}, "notes_on_the_results": {"notes": ["The undoped crystal's own electrons and holes change the coefficient by 10 μV/K or more up to 10¹⁸ per cm³ at 900 K, and the second set's often at heavier doping and lower temperature too. Those values hang on the gap, and on giving electrons and holes the same relaxation time. r²SCAN usually makes a gap too narrow. HSE06 gives these bands a gap of 1.61 eV.", "The bands have a gap of 0.95 eV, against a gap of 0.97 eV without spin–orbit coupling.", "Within 0.3 eV of their top, the valence bands have maxima at Γ (one valley), at Γ (one valley, 0.07 eV lower), at the zone-boundary point k = (0.5, 0, 0) (one valley, with one spin, 0.26 eV lower), at the zone-boundary point k = (0, 0.5, 0) (one valley, with one spin, 0.27 eV lower) and further off at other points. Here k is in the reciprocal axes of the conventional cell. Valleys with a barrier of under 15 meV between them count as one. Where the coupling parts the spins, a valley that is named for a point may lie beside it. Where two bands cross, the interpolation can make the crossing look like a valley.", "The sums count the calculated bands' states within 1.2 eV of the band edges, with BoltzTraP2's limit on the Fermi function's argument (fd._FD_XMAX) set to 60. For the second set, our script finds the mean squared velocity at each energy in bins of 0.005 meV, on up to eight randomly shifted k-meshes.", "BoltzTraP2 interpolated the bands from 424 k-points that symmetry leaves distinct, and misses further points near the edges by about 1 meV. The crystal's lattice planes lie up to 8.3 Å apart, so each k-point near a band edge was put on a line of 12 across the zone, at right angles to those planes. As a check, the sums were repeated with lines of half as many, and with a Fourier series that is smoother from one line to the next, each time with other random shifts. That changes the given tables of Seebeck coefficients and conductivities by 4% or less, with a coefficient's size taken as at least 86 μV/K and at most 500.", "The undoped values hang on the gap, and the coefficient above all on the assumption that electrons and holes have the same relaxation time. At 600 K they hold only for a perfect crystal, since a real one's defects can outnumber so few carriers. At 300 K so few carriers cross the gap that they aren't given.", "The highest power factor is sought among the dopings of 10¹⁷ to 10²¹ per cm³ that give the coefficient the carriers' own sign, and leave the Fermi level within 0.5 eV of the gap. At 300 K its coefficient is under 100 μV/K in size, so the carriers' own conduction of heat would leave a poor thermoelectric."]}, "run_times": {"this_property": ["r²SCAN+SOC single point with band energies, 6 runs (16 atoms, 48 k-points): from 42 s (bands at 21 k-points) to 14 min (bands at 158 k-points) on 16 vCPUs, summing to 26 min.", "BoltzTraP2, band interpolation and Boltzmann transport, 3 runs (16 atoms, 18 bands): from 19 s to 24 s (both of those: 424 irreducible k-points) on 4 vCPUs (AMD EPYC), summing to 64 s.", "BoltzTraP2, band interpolation and search for valleys (16 atoms, 18 bands, 113 irreducible k-points): 6 s on 4 vCPUs (AMD EPYC).", "Together these used 7.1 vCPU-hours."]}}